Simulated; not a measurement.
{"formula": "HgSb2", "space_group": "P-3m1", "property": "electron–phonon coupling and superconductivity", "method": {"name": "Harmonic phonons and their coupling to the electrons by linear response in PBEsol, with spin–orbit coupling, and then the isotropic Eliashberg equations, with an assumed μ* of 0.13, the conventional value (arXiv:cond-mat/9604124), which we take at the phonons' root mean square energy", "program": "dft", "known_error": "In our tests on 11 heavy superconductors it gave 0.4 to 3.4 times the measured transition temperatures, and typically 0.8 times."}, "notes": ["The mesh of phonons stands for a supercell 13 Å wide. The electrons' smearing of 0.4 eV, with which the phonons were calculated, can hide a weak charge-density wave. For the sums over the Fermi surface, the phonons and their coupling were interpolated onto a much denser mesh.", "Our own script gets the gap at 0 K, which is Δ and not 2Δ, from the isotropic transition by Mitrović's fit, the coherence length from that gap, and the penetration depth from λ and the plasma energy, as means over directions for a crystal without defects.", "It's in PBEsol since we don't run r²SCAN's linear response with spin–orbit coupling."], "caution": "Some of these results are doubtful; see the notes after them.", "structure": {"cell": {"a": 4.219, "c": 5.557}, "sites": [["Hg", "1a", 0, 0, 0], ["Sb", "2d", "1/3", "2/3", 0.3512]], "relaxed_in": "r²SCAN+rVV10", "starting_structure": "a calculated one, made by putting other elements into a structure from the Materials Project or the Crystallography Open Database and relaxing it with the learned potential PET-OMat"}, "values": {"electron_phonon_coupling_lambda": 0.72, "lambda_by_the_element_that_moves": {"Hg": 0.28, "Sb": 0.44}, "three_lowest_branches_share_of_lambda_percent": 51, "most_strongly_coupled_share_of_the_zone_that_gives_half_of_lambda_percent": 40, "superconducting_temperature_K": 2.1, "superconducting_temperature_at_other_mu_star_K": {"0.10": 2.8, "0.16": 1.5}, "superconducting_temperature_anisotropic_K": 2.2, "superconducting_temperature_by_mcmillans_formula_K": 2.3, "superconducting_temperature_by_allen_and_dynes_formula_K": 2.4, "superconducting_gap_meV": 0.33, "gap_spread_percent": 38, "london_penetration_depth_nm": 44, "coherence_length_nm": 380, "sommerfeld_coefficient_with_phonon_enhancement_mJ_per_K2_per_mol_of_formula_units": 4.4, "states_of_both_spins_at_fermi_level_per_eV_per_atom": 0.36, "plasma_energy_eV": 5.8, "root_mean_square_fermi_speed_1e6_m_per_s": 1.01, "coupling_weighted_logarithmic_mean_phonon_energy_meV": 6.9, "coupling_weighted_root_mean_square_phonon_energy_meV": 9.3, "lambda_times_mean_square_phonon_energy_meV2": 63, "phonon_energy_below_which_half_of_lambda_lies_meV": 6.7, "highest_phonon_energy_meV": 19}, "ground_state": {"method": "r²SCAN+rVV10", "program": "dft", "energy_above_hull_meV_per_atom": 41, "magnetic_order": "none"}, "notes_on_the_results": {"notes": ["The values aren't for the structure given, but for the one to which it relaxes again in PBEsol without dispersion forces or spin–orbit coupling, where its volume is 2.8% smaller.", "The anisotropic transition temperature is from equations that let the gap vary over the Fermi surface, and follow the density of states away from the Fermi level. At a quarter of that temperature, the middle 90% of the states at the Fermi level have gaps of 0.26 to 0.39 meV, a spread of 38% of their mean.", "With an eighth of the points on the mesh for the Fermi surface, λ comes out within 1%, and the transition within 0.1 K. The full mesh's density of states is within 3% of the converged one. The phonons' own mesh wasn't refined. At q = (0.5, 0, 0) and q = (0.5, 0, 0.5) in the reciprocal axes of the cell that is given, where a distortion would double the primitive cell, the phonons are merely interpolated, so an instability there could be missed."]}, "run_times": {"this_property": ["PBEsol single point (3 atoms, 144 k-points): 5 s on 4 vCPUs (Intel Xeon Platinum 8259CL).", "PBEsol relaxation, 2 runs (3 atoms, 6 steps): 9 s (525 k-points) and 38 s (2,916 k-points) on 4 vCPUs (Intel Xeon).", "PBEsol+SOC DFPT electron–phonon coupling with its ground state, Boltzmann resistivity and Eliashberg equations (3 atoms, 486 k-points, 18-point q-mesh, 9,216-point fine k- and q-mesh): 18 min on 60 vCPUs (AMD EPYC).", "Together these used 18 vCPU-hours."]}}